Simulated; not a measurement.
{"formula": "CaAlPO", "space_group": "Pmc2_1", "property": "spin–orbit splittings at the band edges", "method": {"name": "r²SCAN with spin–orbit coupling", "program": "dft", "known_error": "In our tests on 11 semiconductors with no atom heavier than tellurium, r²SCAN's split-off energies were typically 5% under the measured ones (in Carrier and Wei, arXiv:cond-mat/0403409), while its gaps are usually too narrow, and its spin splittings have had only one test against measurement (Sakano et al., arXiv:1205.3005)."}, "notes": ["The bands, and so the gap, were made self-consistent with spin–orbit coupling, with no atom moved.", "Coordinates of k are in the reciprocal axes of the conventional cell.", "The remaining notes are on the crystal's structure and ground state.", "The gap in r²SCAN is typically 20 to 30% too narrow, by our tests."], "structure": {"cell": {"a": 3.979, "b": 6.786, "c": 5.634}, "sites": [["Ca", "2a", 0, 0.2122, 0], ["Al", "2b", 0.5, 0.3822, 0.4027], ["P", "2a", 0, 0.2164, 0.5012], ["O", "2b", 0.5, 0.3919, 0.0744]], "relaxed_in": "r²SCAN", "starting_structure": "a calculated one from the Open Quantum Materials Database"}, "values": {"r²SCAN_gap_without_the_coupling_eV": 2.45, "r²SCAN_gap_with_the_coupling_eV": 2.44, "valence_top_at": "near k = (0.5, 0.12, 0)", "conduction_bottom_at": "Γ", "valence_spin_splitting_meV": 23, "conduction_spin_splitting_meV": 0, "conduction_spin_splitting_coefficient_α_eV_Å": "under 0.05"}, "ground_state": {"method": "r²SCAN", "program": "dft", "energy_above_hull_meV_per_atom": 69, "magnetic_order": "none"}, "notes_on_the_results": {"notes": ["Without the coupling, neither edge is a threefold level that lies clear of the other bands, so no split-off energy is given.", "Spins at the valence edge: the band's two branches lie 23 meV apart. The edge lies 0.116 Å⁻¹ from the zone-boundary point k = (0.5, 0, 0), where time reversal makes them meet, and 24 meV higher than the band there. That is more than the splitting, so the edge has been moved by something else, and no linear coefficient describes it. Close to that point the band's branches part by 2αk, with α of 0.17 eV Å along [0 1 0] and next to nothing across it, which doesn't count as the edge's.", "Spins at the conduction edge: the band's two branches lie within 1 meV of each other. Near Γ they have no splitting that is linear in k, or one with a coefficient under 0.05 eV Å."]}, "run_times": {"this_property": ["r²SCAN+SOC single point with band energies (8 atoms, 60 k-points, with a search for the band edges over many further k-points): 17 s on 16 vCPUs (AMD EPYC)."]}}